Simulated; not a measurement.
{"formula": "Ag2CdSiTe2Se2", "space_group": "C2", "property": "surface energy and band edges", "of": {"face": "(1 1 0)", "terminations": ["half a plane of Te, with Ag at 0.41 Å beneath it as cut", "half a plane of Te, with Cd at 0.78 Å beneath it as cut"]}, "method": {"name": "r²SCAN+rVV10 on a slab", "program": "dft"}, "notes": ["The cut leaves half of one plane on each side, and a face that ends in a whole plane can have very different values.", "The cut breaks 3.6 Cd–Te (2.83 Å), 2.4 Ag–Se (2.61 Å), 2.4 Ag–Te (2.75 to 2.78 Å) and 1.2 Si–Te (2.53 Å) bonds per nm², for the two new faces together.", "The slab's two sides differ, so its energy and stress are their means, and any pair of numbers is in the order of the terminations.", "The slab is bare and stoichiometric. A learned potential (PET-OMat) chose its cut and starting positions, from which r²SCAN+rVV10 relaxed it, with its middle held.", "The values leave out spin–orbit coupling.", "The remaining notes are on the crystal's structure and ground state.", "r²SCAN+rVV10 puts Cu's and Ag's filled d levels too high, so such a compound's gap is typically 0.6 to 1.1 eV too narrow, and can close.", "With spin–orbit coupling a gap in r²SCAN+rVV10 is usually too narrow, so it needn't be nearer the real one than the gap without."], "caution": "Some of these results are doubtful; see the notes after them.", "structure": {"cell": {"a": 13.541, "b": 6.044, "c": 6.004, "beta": 114.75}, "sites": [["Ag", "4c", 0.2487, 0, 0.2842], ["Cd", "2a", 0, 0.533, 0], ["Si", "2b", 0, 0.051, 0.5], ["Te", "4c", 0.1277, 0.8039, 0.8387], ["Se", "4c", 0.1102, 0.253, 0.3738]], "relaxed_in": "r²SCAN+rVV10", "starting_structure": "a calculated one from the Open Quantum Materials Database", "slab": {"atoms": 64, "thickness_A": 21.7, "surface_cell": {"a": 6.0, "b": 13.71, "gamma": 88.6}}}, "values": {"mean_surface_energy_J_per_m2": null, "ionisation_energy_eV": null, "electron_affinity_eV": null}, "ground_state": {"method": "r²SCAN+rVV10", "program": "dft", "energy_above_hull_meV_per_atom": 60, "magnetic_order": "none"}, "notes_on_the_results": {"notes": ["More than 3.5 Å below the face, neighbouring atoms move 0.5 Å against each other as the slab relaxes, so it may no longer be a piece of this crystal. So its figures are unreliable, and none is given as a value."], "on_the_method": {"known_error": "None applies, since it gives no value."}}, "run_times": {"this_property": ["The learned potential PET-OMat, first guess at the structure, which DFT may not use (8 atoms): 12 s on 4 vCPUs (AMD EPYC).", "The learned potential PET-OMat, screening and relaxations of candidate slabs, 3 runs (at most 128 atoms): from 58 s (1 face) to 6.3 min (15 faces) on 16 vCPUs (AMD EPYC), summing to 8.8 min.", "r²SCAN+rVV10 relaxation in a fixed cell, 10 runs (cell with vacuum): from 50 s (24 atoms, 16 k-points, 6 steps) to 4.9 min (48 atoms, 8 k-points, 17 steps) on 16 vCPUs (AMD EPYC), summing to 23 min.", "r²SCAN+rVV10 single point, 26 runs: from 20 s (16 atoms, 105 k-points) to 5.0 min (64 atoms, 40 k-points, cell with vacuum) on 16 vCPUs (AMD EPYC), summing to 41 min.", "r²SCAN+rVV10 single point, 2 runs: 31 s (24 atoms, 9 k-points, cell with vacuum) and 39 s (8 atoms, 150 k-points) on 4 vCPUs (AMD EPYC).", "r²SCAN+rVV10 single point with band energies, 5 runs (cell with vacuum): from 62 s (32 atoms, 25 k-points, bands at 16 k-points) to 4.1 min (64 atoms, 12 k-points, bands at 17 k-points) on 16 vCPUs (AMD EPYC), summing to 15 min.", "r²SCAN+rVV10 single point with band energies, 2 runs (8 atoms, bands at 1 k-point): 17 s (75 k-points) and 20 s (100 k-points) on 4 vCPUs (AMD EPYC).", "HSE06 single point with band energies (8 atoms, 75 k-points, bands at 2 k-points): 38 s on 16 vCPUs (AMD EPYC).", "HSE06 single point, 4 runs (cell with vacuum): from 69 s (24 atoms, 9 k-points) to 8.3 min (48 atoms, 6 k-points) on 16 vCPUs (AMD EPYC), summing to 24 min.", "Together these used 30 vCPU-hours.", "These runs were for 5 cuts of its faces together."]}}